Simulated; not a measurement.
{"material": "amorphous Hf₀.₆Be₀.₄O₁.₆ on GaN", "family": "amorphous insulators on GaN and silicon carbide", "design": {"channel": "GaN", "host": "Hf", "guest": "Be", "share": 0.4, "nitrogen": 0}, "what": "one cell of amorphous Hf₀.₆Be₀.₄O₁.₆", "formula": "Be17Hf26O69", "method": "Quenched from the melt with the learned potential PET-MAD, which also gave the vibrations, and relaxed with its cell in r²SCAN (our DFT code). The gap with vibrations is from one snapshot, so its difference from the gap at rest is noisy. A gap is at Γ. It passes over one filled level for every 20 anions, and up to as many empty ones that are spread over fewer than ten atoms. The optical permittivity is from r²SCAN in VASP.", "check_against_measurements": {"summary": "Barriers for holes were compared with 18 photoemission values from three groups, mostly of simple oxides on GaN. A change of insulator within one group's values was 0.63 eV off, against 1.03 eV for predicting no change, but among the metal oxides alone it was hardly better than predicting no change. Barriers for electrons failed the same check (1.6 eV off, no better than no change), and oxynitrides, the interface's own dipole and the other properties are unchecked.", "properties": {"barrier for holes": {"bar": "missed, with an error in a change of 0.63 eV, where 0.5 was allowed and predicting no change gives 1.03", "least_change_taken_as_resolved": "0.65 eV"}}, "failed": {"barrier for electrons": "an error in a change of 1.63 eV, against a bar of 0.50 and 1.60 for predicting no change"}}, "known_limit": "Against 12 measured cases on GaN and SiC, ten of this method's conduction edges were within about 0.8 eV, as often high as low. MgO's was about 3 eV too low, and that of an oxide of Al and Ti 1.5 eV too high. So a change in the barrier for electrons between insulators was no better than predicting none.", "caveats": ["By our own rule, a cell is partly crystallised if its cations' strongest Bragg peak is over half a perfect crystal's. Glassy ones have 0.15 to 0.4 of it, and some lie between.", "The hybrid's gaps of these glasses can miss those of real films by about 2 eV either way. Silica's is 9.9 eV against a measured 8.9 (Afanas'ev and Stesmans, 2000), and MgO's barriers on GaN are 2.3 eV for holes and 0.1 for electrons, against a measured 1.2 and 2.8 (Supardan and colleagues, 2019)."], "quench_ps": 14.1, "partly_crystallised": false, "density_g_cm3": 7.631, "optical_permittivity_zz": 3.872, "gap_ev": {"r2scan": 4.76, "hse06": 5.893, "dielectric_dependent_pbe0": 6.732, "dielectric_dependent_pbe0_with_vibrations": 6.548}, "cations": {"Be": {"anions_around": 3.471, "median_bond_angstrom": 1.59}, "Hf": {"anions_around": 6.769, "median_bond_angstrom": 2.114}}, "largest_force_left_ev_angstrom": 0.026, "structure_from_learned_potential": {"lattice_angstrom": [[10.887, 0.0, 0.0], [0.0, 10.887, 0.0], [0.0, 0.0, 10.887]], "sites_fractional": [["Be", 0.301, 0.9462, 0.2156], ["O", 0.3831, 0.1284, 0.5678], ["Hf", 0.0334, 0.2717, 0.3098], ["O", 0.9513, 0.5975, 0.5522], ["Hf", 0.7642, 0.3273, 0.5276], ["Be", 0.198, 0.9148, 0.9762], ["Be", 0.5439, 0.416, 0.1991], ["O", 0.8916, 0.8621, 0.0013], ["O", 0.7059, 0.5029, 0.5472], ["O", 0.8221, 0.8922, 0.4227], ["O", 0.7708, 0.7278, 0.5891], ["Hf", 0.3558, 0.6813, 0.8168], ["Hf", 0.9046, 0.4435, 0.0133], ["O", 0.049, 0.5642, 0.0348], ["O", 0.805, 0.9406, 0.1865], ["O", 0.768, 0.3785, 0.1224], ["O", 0.4484, 0.1322, 0.8505], ["Hf", 0.4735, 0.0042, 0.4768], ["O", 0.8106, 0.6194, 0.3184], ["Be", 0.2192, 0.386, 0.5199], ["O", 0.5824, 0.5455, 0.1422], ["O", 0.5534, 0.4137, 0.8964], ["Be", 0.3149, 0.3659, 0.3229], ["Hf", 0.4175, 0.2986, 0.9544], ["O", 0.05, 0.7964, 0.7693], ["O", 0.4611, 0.6525, 0.9646], ["O", 0.2026, 0.9852, 0.6795], ["O", 0.8229, 0.9258, 0.6729], ["O", 0.6738, 0.2057, 0.9371], ["O", 0.962, 0.7717, 0.2296], ["Hf", 0.3025, 0.1471, 0.7272], ["Hf", 0.0351, 0.1577, 0.8921], ["O", 0.2638, 0.7485, 0.6557], ["O", 0.1565, 0.4587, 0.6335], ["O", 0.1878, 0.8601, 0.2658], ["Be", 0.0472, 0.3257, 0.612], ["Be", 0.2257, 0.7973, 0.3916], ["O", 0.1047, 0.3019, 0.4789], ["Hf", 0.9915, 0.7196, 0.9383], ["O", 0.4371, 0.5925, 0.6813], ["O", 0.3087, 0.8504, 0.9132], ["O", 0.8029, 0.1398, 0.5207], ["Hf", 0.745, 0.0953, 0.6965], ["Be", 0.7474, 0.3665, 0.2663], ["O", 0.2216, 0.1929, 0.9286], ["O", 0.269, 0.6289, 0.1484], ["Be", 0.6701, 0.3336, 0.8371], ["Hf", 0.1817, 0.4026, 0.8224], ["Hf", 0.7728, 0.7517, 0.1712], ["Hf", 0.4051, 0.6918, 0.5335], ["O", 0.2773, 0.4171, 0.9923], ["Be", 0.5742, 0.0901, 0.905], ["O", 0.1124, 0.751, 0.4801], ["O", 0.6968, 0.6661, 0.7981], ["Hf", 0.0227, 0.9359, 0.1615], ["Hf", 0.6778, 0.6631, 0.4377], ["Be", 0.4808, 0.4382, 0.3945], ["O", 0.5133, 0.5777, 0.4183], ["Hf", 0.7867, 0.0334, 0.0088], ["O", 0.2097, 0.0079, 0.1028], ["O", 0.9063, 0.3704, 0.6265], ["O", 0.3405, 0.3274, 0.7714], ["O", 0.6682, 0.9848, 0.8507], ["O", 0.9591, 0.0928, 0.0541], ["O", 0.0882, 0.5197, 0.31], ["O", 0.9631, 0.5915, 0.7958], ["O", 0.7226, 0.1474, 0.1622], ["O", 0.6161, 0.3735, 0.3355], ["O", 0.9861, 0.0886, 0.2972], ["O", 0.1953, 0.5907, 0.8247], ["O", 0.8242, 0.6204, 0.0306], ["O", 0.3839, 0.8252, 0.1476], ["O", 0.6099, 0.0766, 0.3641], ["O", 0.6461, 0.7716, 0.0334], ["Hf", 0.9926, 0.6517, 0.3739], ["O", 0.0106, 0.3554, 0.1437], ["Hf", 0.0953, 0.6481, 0.6588], ["Hf", 0.7974, 0.0536, 0.3448], ["Hf", 0.6372, 0.5755, 0.9597], ["O", 0.8518, 0.3196, 0.3538], ["O", 0.5586, 0.0161, 0.0463], ["O", 0.5553, 0.7955, 0.5328], ["Hf", 0.4433, 0.6494, 0.2275], ["O", 0.6809, 0.2749, 0.6937], ["O", 0.2094, 0.3121, 0.2519], ["O", 0.5486, 0.299, 0.1148], ["O", 0.1063, 0.9875, 0.8895], ["O", 0.3203, 0.685, 0.3699], ["O", 0.6134, 0.751, 0.2807], ["O", 0.3275, 0.8807, 0.486], ["Be", 0.2485, 0.8814, 0.602], ["Hf", 0.4851, 0.8506, 0.9859], ["O", 0.5967, 0.0048, 0.6221], ["O", 0.493, 0.8213, 0.7947], ["Hf", 0.8143, 0.5553, 0.6953], ["O", 0.4086, 0.4486, 0.2523], ["Be", 0.23, 0.765, 0.1458], ["O", 0.3472, 0.3875, 0.4577], ["Be", 0.835, 0.8551, 0.555], ["Be", 0.1139, 0.9217, 0.7695], ["Hf", 0.6513, 0.8344, 0.7075], ["Be", 0.2571, 0.1288, 0.0507], ["O", 0.1235, 0.8049, 0.0468], ["O", 0.7731, 0.4433, 0.8621], ["O", 0.3964, 0.0252, 0.2938], ["O", 0.8702, 0.1109, 0.8346], ["Be", 0.6867, 0.2661, 0.0759], ["O", 0.0169, 0.3472, 0.8991], ["O", 0.3738, 0.1793, 0.099], ["Hf", 0.5251, 0.1226, 0.194], ["Hf", 0.1717, 0.4725, 0.1439], ["O", 0.1179, 0.235, 0.718]]}, "structure_after_r2scan": {"lattice_angstrom": [[11.136, 0.117, -0.05], [0.117, 10.888, 0.172], [-0.05, 0.172, 10.59]], "sites_fractional": [["Be", 0.3078, 0.9482, 0.2144], ["O", 0.3796, 0.1111, 0.5752], ["Hf", 0.0414, 0.2683, 0.3067], ["O", 0.9535, 0.6052, 0.5565], ["Hf", 0.7586, 0.3308, 0.5109], ["Be", 0.2037, 0.9311, 0.973], ["Be", 0.5588, 0.4091, 0.2217], ["O", 0.8652, 0.8531, 0.9826], ["O", 0.7148, 0.5051, 0.548], ["O", 0.8508, 0.8963, 0.4245], ["O", 0.7673, 0.7314, 0.5845], ["Hf", 0.3446, 0.6804, 0.8349], ["Hf", 0.907, 0.4482, 0.0048], ["O", 0.045, 0.5692, 0.0383], ["O", 0.8071, 0.935, 0.1867], ["O", 0.7742, 0.3713, 0.1075], ["O", 0.4365, 0.1155, 0.8577], ["Hf", 0.4734, 0.9926, 0.4783], ["O", 0.8125, 0.6307, 0.3239], ["Be", 0.1972, 0.3954, 0.5225], ["O", 0.5884, 0.5381, 0.1515], ["O", 0.5532, 0.4182, 0.8922], ["Be", 0.3171, 0.3565, 0.3245], ["Hf", 0.4235, 0.3004, 0.9487], ["O", 0.0524, 0.8087, 0.7738], ["O", 0.4571, 0.6547, 0.9878], ["O", 0.1846, 0.9848, 0.646], ["O", 0.8191, 0.9242, 0.6783], ["O", 0.6568, 0.2072, 0.9305], ["O", 0.9689, 0.7672, 0.2171], ["Hf", 0.2897, 0.1286, 0.7308], ["Hf", 0.0312, 0.167, 0.8946], ["O", 0.2605, 0.7504, 0.6634], ["O", 0.1573, 0.4709, 0.6383], ["O", 0.1953, 0.8576, 0.2652], ["Be", 0.0307, 0.307, 0.6125], ["Be", 0.236, 0.7817, 0.3868], ["O", 0.0985, 0.3029, 0.483], ["Hf", 0.9897, 0.7303, 0.9408], ["O", 0.4268, 0.5901, 0.7026], ["O", 0.3099, 0.856, 0.9128], ["O", 0.7988, 0.1416, 0.5153], ["Hf", 0.7404, 0.0963, 0.6938], ["Be", 0.769, 0.3579, 0.2546], ["O", 0.198, 0.221, 0.9546], ["O", 0.2639, 0.6335, 0.1418], ["Be", 0.6665, 0.3345, 0.8291], ["Hf", 0.1834, 0.3992, 0.8247], ["Hf", 0.7718, 0.7513, 0.1661], ["Hf", 0.4067, 0.6915, 0.5461], ["O", 0.2919, 0.4266, 0.9898], ["Be", 0.5696, 0.0896, 0.9058], ["O", 0.1224, 0.7412, 0.4744], ["O", 0.6933, 0.6596, 0.7961], ["Hf", 0.0342, 0.9388, 0.1802], ["Hf", 0.6709, 0.6597, 0.4391], ["Be", 0.4264, 0.4712, 0.4142], ["O", 0.5146, 0.5672, 0.4504], ["Hf", 0.7881, 0.0271, 0.0051], ["O", 0.2152, 0.0175, 0.1059], ["O", 0.9027, 0.3673, 0.6215], ["O", 0.3326, 0.3102, 0.771], ["O", 0.6624, 0.9844, 0.8517], ["O", 0.9677, 0.069, 0.0493], ["O", 0.0872, 0.5157, 0.309], ["O", 0.9566, 0.6041, 0.8033], ["O", 0.7311, 0.1452, 0.1594], ["O", 0.6538, 0.3631, 0.3363], ["O", 0.9925, 0.0871, 0.2995], ["O", 0.1884, 0.5916, 0.8348], ["O", 0.8176, 0.6153, 0.0357], ["O", 0.3833, 0.831, 0.1453], ["O", 0.6146, 0.0583, 0.3634], ["O", 0.6393, 0.7671, 0.0309], ["Hf", 0.9937, 0.6508, 0.3726], ["O", 0.0173, 0.351, 0.1329], ["Hf", 0.0958, 0.6532, 0.6646], ["Hf", 0.8006, 0.0525, 0.343], ["Hf", 0.6377, 0.5721, 0.9623], ["O", 0.8725, 0.3213, 0.3479], ["O", 0.5654, 0.0138, 0.0517], ["O", 0.5528, 0.7954, 0.5357], ["Hf", 0.4463, 0.6498, 0.2047], ["O", 0.6777, 0.2773, 0.6846], ["O", 0.2156, 0.3104, 0.2471], ["O", 0.5548, 0.2988, 0.1254], ["O", 0.1398, 0.0162, 0.865], ["O", 0.3341, 0.6736, 0.3682], ["O", 0.6067, 0.7455, 0.2769], ["O", 0.33, 0.8701, 0.4809], ["Be", 0.239, 0.8757, 0.5876], ["Hf", 0.4874, 0.8603, 0.9786], ["O", 0.5992, 0.005, 0.6197], ["O", 0.493, 0.8139, 0.794], ["Hf", 0.8198, 0.551, 0.695], ["O", 0.4192, 0.4428, 0.2689], ["Be", 0.2314, 0.7724, 0.1386], ["O", 0.3215, 0.3951, 0.4635], ["Be", 0.8383, 0.8538, 0.5593], ["Be", 0.1134, 0.932, 0.7556], ["Hf", 0.6529, 0.832, 0.7102], ["Be", 0.2545, 0.1478, 0.0663], ["O", 0.1215, 0.8247, 0.0389], ["O", 0.7716, 0.4387, 0.8576], ["O", 0.3989, 0.0269, 0.2949], ["O", 0.8646, 0.1171, 0.8385], ["Be", 0.6855, 0.2648, 0.0722], ["O", 0.0115, 0.357, 0.882], ["O", 0.3812, 0.1819, 0.0968], ["Hf", 0.5307, 0.1202, 0.1958], ["Hf", 0.1719, 0.4771, 0.1399], ["O", 0.1136, 0.2302, 0.7177]]}, "run_times": ["r²SCAN and HSE06 on the channel's crystal in our DFT code (4 atoms): 11 s on 16 vCPUs (Intel Xeon).", "melt, quench and vibrations of the glass with PET-MAD, 6 runs (112 atoms): 1,056 to 1,323 s each on 4 vCPUs (Intel Xeon).", "r²SCAN relaxation of the glass in our DFT code, 6 runs (112 atoms): 329 to 565 s each on 16 vCPUs (Intel Xeon).", "levels of the glass in our DFT code, once with HSE06 and twice with dielectric-dependent PBE0, 6 runs (112 atoms): 555 to 1,049 s each on 16 vCPUs (Intel Xeon).", "melt and quench of the insulator on the channel with PET-MAD, 10 runs (294 atoms): 587 to 2,249 s each on 16 vCPUs (AMD EPYC, Intel Xeon).", "r²SCAN relaxation of the stack in our DFT code, 10 runs (384 atoms): 339 to 1,021 s each on 16 vCPUs (Intel Xeon)."]}